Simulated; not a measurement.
{"formula": "NaBeCl3", "space_group": "P-1", "property": "Bader charges", "method": {"name": "r²SCAN+rVV10, with Bader's analysis of the density", "program": "our DFT code", "known_error": "In our tests on over 100 crystals, our DFT code's and VASP's mean charges of an element differed by 0.01 e in the median, and by about 0.3 e at most, in perchlorates, where our DFT code's match a calculation with all the electrons."}, "notes": ["A Bader charge is not an oxidation state: in a salt it's usually smaller, and in an alloy it also counts how the atoms share the space.", "Our own script averages the atoms' charges, and gives any maximum of the density on a bond between two like atoms of a non-metal or metalloid to those atoms.", "The remaining notes are on the crystal's structure and ground state.", "The gap of a halide in r²SCAN+rVV10 is typically 25 to 35% too narrow, by our tests."], "structure": {"cell": {"a": 6.581, "b": 6.63, "c": 6.907, "alpha": 67.94, "beta": 61.09, "gamma": 61.88}, "sites": [["Na", "2i", 0.0595, 0.246, 0.2456], ["Be", "2i", 0.2933, 0.1421, 0.6409], ["Cl", "2i", 0.048, 0.8187, 0.3016], ["Cl", "2i", 0.3091, 0.3312, 0.7925], ["Cl", "2i", 0.4912, 0.2064, 0.2926]], "relaxed_in": "r²SCAN+rVV10", "starting_structure": "a calculated one from the Alexandria database"}, "values": {"mean_charges_e": {"Na": 0.89, "Be": 1.72, "Cl": -0.87}, "mean_basin_volumes_Å3": {"Na": 10.0, "Be": 1.8, "Cl": 34.1}}, "ground_state": {"method": "r²SCAN+rVV10", "program": "our DFT code", "energy_above_hull_meV_per_atom": 26, "magnetic_order": "none"}, "run_times": {"this_property": ["Our DFT code, r²SCAN+rVV10 single point with Bader charges (10 atoms, 210 k-points): 15 s on 16 vCPUs (Intel Xeon)."]}}